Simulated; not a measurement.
{"material": "amorphous SiO₂/largely crystalline HfO₂ with an oxide layer of Ho, at 3.6×10¹⁴ cations/cm²", "family": "thinner and thicker dipole layers between amorphous silica and largely crystalline hafnia", "design": {"dopant": "Ho", "codopant": null, "share": 50, "cations": 4}, "added_cations_1e14_per_cm2": {"Ho": 3.63}, "method": "Learned potentials made this structure. NEP89 quenched the two films, and PET-MAD relaxed them, and then, with every mass set to 25 u, melted the middle of the stack at 5000 K, held it at 3200 K for 4.5 ps, cooled it to 1400 K in 9 ps and then to 100 K, and relaxed it. r²SCAN in our DFT code at 500 eV (PAW, Γ point, dipole correction) then relaxed it for up to 12 steps, towards 0.12 eV/Å. Atoms tagged 0 stayed where the potentials put them, and those tagged 2 moved as one body. The undoped stacks' and crystalline oxides' values were calculated beforehand in our DFT code, with the same PAW files. A threshold shift is the vacuum step of a blank, which is the same stack with a layer of HfO₂, less this stack's. The learned potential is poor for open 4f shells, so it melted Y in place of Ho, and only the DFT relaxation tells the two apart. There Ho is trivalent, with its 4f electrons held in the core, so their levels are left out of the gap. The blank's layer has as many cations as this one. What HSE06 adds to the blank is taken from a blank with eight. No cell was tested for whether bonds still join the silica to the hafnia.", "check_against_measurements": "At this dose the method failed its check. With La, Al and Y, mean shifts from the blank were 0.165 V off, where predicting no shift gives 0.166, though the three came out in the measured order. From the stack with no layer, which wasn't the check's zero, they were 0.05 V off. The measured values were interpolated or scaled from other doses, and the other elements and quantities are unchecked at this one. No measured shift was compared for Ho.", "limits": "There is no silicon channel, gate metal or fixed charge, and the layer was put at the interface by hand. The potentials have no explicit long-range electrostatics. PET-MAD's energies favour large dipoles more than r²SCAN's do, so it probably exaggerates differences between layers. The slab's free faces can set its gap. The melt's height is fixed by an assumed volume for each oxide, which the added thickness mostly repeats.", "note": "This is one small glass. Its step scatters from glass to glass by 0.6 to 1.2 V, depending on the layer, so only the mean of many is a prediction. A state's shares are as our DFT code divides it among the atoms, and another division would give other shares.", "caution": "Some of these results are doubtful; see the notes after them.", "zero_of_the_shifts": "The blank only adds HfO₂ to HfO₂, which should shift nothing, yet its vacuum step lies 0.21 ± 0.05 V from that of the stack with no layer, for an unknown cause. So the zero of these shifts is unsure by about that much, and those from the blank were mostly more negative than the measured ones. This layer's mean shift is negative from the blank and positive from the stack with no layer, so the calculation doesn't show which way it moves a threshold.", "threshold_shift_of_all_cells_V": {"mean": -0.063, "standard_error": 0.062, "cells": 128, "mean_from_the_stack_with_no_layer": 0.15}, "r2SCAN": {"vacuum_step_hafnia_less_silica_eV": -0.847, "slab_gap_eV": 4.045, "highest_filled_state_shares": {"Si": 0.04, "O": 0.94, "Hf": 0.01, "Ho": 0.01}, "lowest_empty_state_shares": {"Si": 0.0, "O": 0.4, "Hf": 0.59, "Ho": 0.0}, "threshold_shift_V": 0.158, "largest_force_left_eV_per_angstrom": 1.136, "dopants": {"Ho": {"effective_coordination_number": 4.6, "oxygen_bond_angstrom": 2.228, "share_of_its_oxygens_on_Si": 0.47, "share_of_its_oxygens_on_Hf": 0.6}}, "Si_O_Si_bridges": 45, "oxygens_on_one_Si": 6, "O_O_bonds": 0}, "structure_from_the_learned_potentials": {"cell_angstrom": [10.5, 10.5, 28.0], "elements": "Si O O O O O O O O O Si O Si O O Si Si Si O O O O Si O O O O O Si O O Si O O O Si Si O O O O O O O O Si O Si O O Si Si Si O Si Si Si Si O O Si O O Si O O O Si O O Si O O O Hf Hf Hf O O Hf Hf O O O O Hf O O O Hf O O Hf O O O Hf O O Hf Hf Hf O Hf O O O O Hf O Hf O O O Hf Hf O O O O Hf O Hf O Hf O O O O Hf O O O O O O O Hf O O O O Hf Hf O Ho O O O Ho O Ho O Ho", "tags": "1011111110001011000010010010010011111100010010001011111110001100110001112112111111112222111212121212212112212222211121222121221212221121112112221111111111", "positions_angstrom": [[6.69, 4.091, 11.716], [1.604, 3.578, 8.717], [8.94, 1.459, 9.97], [9.733, 4.692, 9.785], [8.066, 4.966, 11.917], [8.105, 9.572, 9.842], [7.705, 0.179, 12.106], [5.891, 4.644, 10.425], [5.668, 9.524, 10.662], [5.848, 6.997, 9.08], [1.526, 3.075, 7.184], [8.261, 9.441, 5.453], [8.365, 1.527, 11.484], [1.726, 1.472, 7.119], [10.054, 6.456, 11.802], [3.577, 6.437, 12.462], [8.939, 3.014, 6.099], [4.393, 4.19, 7.126], [9.164, 0.213, 7.576], [5.529, 4.785, 6.068], [3.611, 0.563, 10.798], [5.599, 0.946, 6.282], [9.341, 0.075, 5.959], [4.262, 7.632, 13.224], [7.541, 5.536, 7.638], [2.897, 3.779, 6.521], [0.584, 2.756, 10.82], [0.413, 10.182, 5.697], [8.28, 0.438, 8.897], [1.997, 6.94, 12.486], [4.138, 5.215, 8.359], [7.196, 8.347, 6.085], [1.599, 5.25, 10.626], [7.223, 8.185, 12.287], [1.206, 10.224, 10.57], [2.286, 0.216, 11.747], [1.65, 9.049, 9.525], [6.063, 4.115, 13.2], [1.435, 9.415, 7.937], [3.192, 10.084, 6.048], [8.231, 4.339, 5.396], [9.524, 1.796, 12.609], [5.116, 2.912, 7.822], [6.744, 0.899, 8.612], [8.281, 6.784, 9.89], [7.1, 5.345, 6.078], [7.702, 2.66, 7.123], [7.386, 6.855, 8.581], [3.207, 8.699, 9.852], [7.171, 6.848, 5.398], [0.738, 4.07, 9.956], [4.934, 5.774, 9.682], [0.544, 2.521, 12.405], [7.161, 2.592, 11.445], [4.323, 9.89, 9.889], [9.007, 5.72, 10.824], [7.188, 9.361, 11.212], [1.708, 10.411, 6.68], [7.702, 8.119, 7.615], [9.097, 1.572, 5.308], [4.957, 4.594, 14.319], [0.58, 3.869, 13.211], [4.488, 10.1, 8.278], [6.295, 1.896, 7.42], [0.893, 7.687, 9.975], [2.508, 9.644, 12.889], [5.653, 8.899, 6.103], [4.717, 10.113, 6.668], [10.487, 3.394, 6.61], [1.731, 1.474, 12.622], [1.048, 6.649, 11.21], [4.023, 6.249, 10.915], [4.79, 6.044, 22.692], [9.055, 2.554, 18.645], [5.516, 6.066, 17.192], [6.228, 9.548, 21.166], [10.428, 2.496, 17.127], [1.234, 4.187, 17.012], [1.524, 7.878, 16.922], [7.917, 0.775, 18.586], [2.629, 7.826, 18.574], [1.29, 2.554, 19.056], [6.495, 2.549, 19.047], [6.452, 6.072, 19.027], [2.348, 6.046, 22.641], [0.978, 2.547, 21.16], [10.04, 9.546, 22.692], [5.114, 0.797, 20.874], [1.273, 6.069, 18.997], [5.331, 2.539, 17.186], [9.09, 9.55, 18.89], [10.363, 7.797, 20.878], [5.502, 9.755, 16.885], [5.115, 7.795, 20.879], [3.693, 6.025, 18.001], [10.364, 4.297, 20.876], [0.054, 9.508, 17.278], [2.348, 2.547, 22.634], [6.534, 9.624, 18.873], [8.894, 4.295, 22.269], [6.231, 2.546, 21.17], [7.939, 4.3, 18.578], [10.04, 6.046, 22.692], [7.957, 7.856, 18.581], [3.858, 9.362, 18.412], [5.114, 4.295, 20.878], [2.39, 0.794, 20.678], [6.515, 7.765, 17.026], [0.979, 6.047, 21.166], [2.348, 9.55, 22.639], [3.642, 4.294, 22.266], [7.599, 2.549, 22.648], [7.642, 4.292, 20.685], [6.676, 1.067, 16.982], [2.4, 4.27, 18.587], [10.464, 6.081, 17.168], [7.642, 0.802, 20.685], [9.248, 0.594, 16.968], [7.641, 7.796, 20.684], [4.789, 9.545, 22.69], [3.642, 0.794, 22.264], [9.2, 4.425, 16.856], [6.228, 6.045, 21.168], [5.612, 5.912, 15.085], [3.643, 7.795, 22.268], [7.599, 9.55, 22.639], [3.782, 2.809, 18.454], [2.392, 4.298, 20.68], [1.345, 9.515, 19.003], [8.893, 7.796, 22.268], [10.042, 2.545, 22.689], [10.363, 0.796, 20.874], [9.359, 7.835, 17.078], [9.742, 2.401, 15.246], [4.789, 2.544, 22.692], [1.308, 0.848, 17.121], [4.161, 0.848, 16.955], [2.738, 0.778, 18.466], [7.599, 6.047, 22.641], [4.676, 3.483, 15.444], [8.991, 6.045, 18.788], [2.391, 7.796, 20.684], [0.979, 9.546, 21.164], [8.894, 0.796, 22.269], [3.715, 5.084, 13.375], [2.258, 8.527, 14.612], [0.055, 6.113, 15.216], [6.932, 9.752, 15.224], [6.486, 4.314, 17.144], [9.536, 4.487, 14.471], [4.289, 8.724, 15.645], [8.915, 0.343, 14.78], [0.157, 9.6, 15.191], [6.091, 8.028, 14.215]]}, "structure_after_r2SCAN": {"cell_angstrom": [10.5, 10.5, 28.0], "elements": "Si O O O O O O O O O Si O Si O O Si Si Si O O O O Si O O O O O Si O O Si O O O Si Si O O O O O O O O Si O Si O O Si Si Si O Si Si Si Si O O Si O O Si O O O Si O O Si O O O Hf Hf Hf O O Hf Hf O O O O Hf O O O Hf O O Hf O O O Hf O O Hf Hf Hf O Hf O O O O Hf O Hf O O O Hf Hf O O O O Hf O Hf O Hf O O O O Hf O O O O O O O Hf O O O O Hf Hf O Ho O O O Ho O Ho O Ho", "tags": "1011111110001011000010010010010011111100010010001011111110001100110001112112111111112222111212121212212112212222211121222121221212221121112112221111111111", "positions_angstrom": [[6.717, 4.147, 11.673], [1.604, 3.578, 8.717], [8.992, 1.479, 9.91], [9.705, 4.72, 9.806], [8.051, 5.079, 11.955], [8.15, 9.576, 9.804], [7.746, 0.266, 12.025], [5.944, 4.666, 10.356], [5.709, 9.543, 10.639], [5.848, 6.997, 9.08], [1.526, 3.075, 7.184], [8.261, 9.441, 5.453], [8.453, 1.592, 11.427], [1.726, 1.472, 7.119], [10.086, 6.472, 11.812], [3.642, 6.712, 12.362], [8.939, 3.014, 6.099], [4.393, 4.19, 7.126], [9.164, 0.213, 7.576], [5.529, 4.785, 6.068], [3.673, 0.619, 10.781], [5.599, 0.946, 6.282], [9.341, 0.075, 5.959], [4.335, 7.952, 13.023], [7.541, 5.536, 7.638], [2.897, 3.779, 6.521], [0.582, 2.807, 10.774], [0.413, 10.182, 5.697], [8.28, 0.438, 8.897], [2.033, 7.1, 12.357], [4.138, 5.215, 8.359], [7.196, 8.347, 6.085], [1.587, 5.352, 10.507], [7.347, 8.236, 12.212], [1.24, 10.373, 10.485], [2.314, 0.316, 11.691], [1.65, 9.127, 9.525], [5.93, 4.098, 13.063], [1.435, 9.415, 7.937], [3.192, 10.084, 6.048], [8.231, 4.339, 5.396], [9.607, 1.875, 12.563], [5.116, 2.912, 7.822], [6.744, 0.899, 8.612], [8.304, 6.827, 9.874], [7.1, 5.345, 6.078], [7.702, 2.66, 7.123], [7.386, 6.855, 8.581], [3.198, 8.75, 9.88], [7.171, 6.848, 5.398], [0.728, 4.125, 9.922], [4.948, 5.774, 9.658], [0.616, 2.631, 12.364], [7.291, 2.691, 11.394], [4.346, 9.919, 9.895], [9.001, 5.77, 10.827], [7.245, 9.42, 11.166], [1.708, 10.411, 6.68], [7.702, 8.119, 7.615], [9.097, 1.572, 5.308], [5.028, 4.898, 14.177], [0.732, 4.055, 13.005], [4.488, 10.1, 8.278], [6.295, 1.896, 7.42], [0.817, 7.804, 9.96], [2.398, 9.711, 12.794], [5.653, 8.899, 6.103], [4.717, 10.113, 6.668], [10.487, 3.394, 6.61], [1.826, 1.616, 12.54], [1.053, 6.732, 11.137], [4.043, 6.306, 10.857], [5.138, 6.549, 22.321], [9.366, 3.12, 18.214], [5.788, 6.602, 16.829], [6.577, 10.052, 20.794], [10.776, 2.938, 16.763], [1.48, 4.694, 16.68], [1.764, 8.372, 16.671], [8.221, 1.307, 18.232], [3.034, 8.343, 18.2], [1.593, 3.044, 18.68], [6.829, 3.008, 18.69], [6.797, 6.577, 18.658], [2.696, 6.551, 22.27], [1.326, 3.051, 20.789], [10.389, 10.05, 22.321], [5.462, 1.302, 20.503], [1.614, 6.559, 18.641], [5.636, 2.969, 16.91], [9.393, 10.055, 18.564], [10.711, 8.301, 20.506], [5.761, 10.122, 16.65], [5.463, 8.3, 20.508], [4.02, 6.475, 17.752], [10.712, 4.802, 20.505], [0.329, 10.011, 17.019], [2.696, 3.051, 22.262], [6.86, 10.102, 18.481], [9.242, 4.799, 21.898], [6.58, 3.05, 20.799], [8.24, 4.848, 18.184], [10.389, 6.55, 22.321], [8.298, 8.312, 18.241], [4.167, 9.955, 18.307], [5.462, 4.799, 20.507], [2.738, 1.298, 20.307], [7.007, 8.168, 16.655], [1.328, 6.551, 20.795], [2.696, 10.054, 22.268], [3.99, 4.798, 21.895], [7.947, 3.053, 22.277], [7.99, 4.796, 20.314], [7.056, 1.565, 16.569], [2.737, 4.742, 18.228], [10.812, 6.602, 16.92], [7.99, 1.306, 20.314], [9.582, 1.104, 16.686], [7.989, 8.3, 20.313], [5.137, 10.05, 22.318], [3.99, 1.299, 21.893], [9.4, 5.163, 16.417], [6.576, 6.549, 20.797], [5.896, 6.194, 14.744], [3.991, 8.299, 21.896], [7.947, 10.054, 22.268], [4.081, 3.225, 18.173], [2.74, 4.802, 20.308], [1.664, 10.019, 18.653], [9.242, 8.3, 21.897], [10.39, 3.049, 22.318], [10.711, 1.3, 20.503], [9.692, 8.307, 16.78], [9.854, 2.971, 14.994], [5.138, 3.048, 22.321], [1.616, 1.321, 16.742], [4.496, 1.252, 16.629], [3.047, 1.268, 18.134], [7.947, 6.552, 22.27], [4.651, 3.946, 15.404], [9.381, 6.525, 18.524], [2.74, 8.3, 20.312], [1.327, 10.051, 20.793], [9.243, 1.3, 21.897], [3.736, 5.427, 13.356], [1.828, 8.461, 14.4], [0.629, 6.732, 14.862], [6.929, 10.176, 14.898], [6.702, 4.802, 16.836], [9.879, 5.104, 14.202], [4.571, 8.582, 15.88], [8.931, 0.79, 14.649], [0.199, 9.975, 14.917], [6.14, 8.332, 14.046]]}, "notes_on_the_results": {"known_limit": "Where our DFT code holds a lanthanide's 4f shell in the core, it uses pslibrary's PAW files with an added f projector. That projector was set by agreement with VASP, so a repeat in VASP isn't wholly independent. "}, "run_times": ["melt and quench of 2 cells with the learned potential PET-MAD, 64 runs (154 atoms): 1,901 to 5,498 s each on 4 vCPUs (AMD EPYC, Intel Xeon).", "r²SCAN relaxation in our DFT code, 128 runs (154 atoms): 103 to 530 s each on 16 vCPUs (AMD EPYC, Intel Xeon).", "HSE06 single point in our DFT code, 4 runs (154 atoms): 610 to 1,066 s each on 16 vCPUs (AMD EPYC, Intel Xeon)."]}